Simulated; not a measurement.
{"material": "amorphous Si₈₁Ba₁₉ oxynitride with 77% N", "nominal_atomic_percent": {"Ba": 8.24, "N": 43.62, "O": 13.03, "Si": 35.11}, "how_its_cells_were_made": "The learned potential PET-MAD-S 1.6 cooled 6 melts of about 99 atoms (starting temperature 3900 to 4400 K) at 86 to 96 K/ps, with its pressure corrected to DFT's, to 45% of their starting temperature, and then to 300 K in a few ps. VASP, in r²SCAN+rVV10 without spin, then relaxed each glass's atoms and volume at 0 K. Springs kept the hot anions from pairing. So fast a quench leaves more disorder than a real glass has, and the composition may really crystallise or unmix.", "cell": "Number 3 of 6. One cell's values scatter about the glass's.", "atoms_in_the_cell": {"Ba": 8, "N": 46, "O": 13, "Si": 37}, "structure": {"method": "A learned potential's quench, last relaxed in r²SCAN+rVV10 by our DFT code.", "cubic_cell_side_angstrom": 11.157, "positions_angstrom": {"Ba": [[2.17, 8.8, 0.98], [8.26, 1.36, 2.43], [11.12, 5.11, 1.36], [8.05, 7.62, 7.2], [5.92, 8.62, 2.95], [4.36, 3.85, 0.97], [7.91, 2.29, 7.43], [9.35, 4.88, 4.73]], "N": [[3.97, 10.41, 10.55], [8.74, 6.01, 2.47], [3.94, 10.78, 2.19], [1.47, 2.76, 4.68], [1.09, 8.83, 4.53], [1.61, 1.36, 2.4], [1.63, 10.22, 8.62], [10.2, 6.75, 9.53], [10.98, 9.4, 10.76], [10.5, 0.69, 9.11], [10.61, 3.72, 9.79], [8.38, 4.89, 8.27], [4.07, 2.1, 3.86], [1.29, 1.2, 7.03], [1.52, 5.73, 9.98], [5.28, 9.6, 8.16], [10.83, 1.3, 0.44], [6.34, 2.99, 5.17], [5.64, 0.58, 6.3], [10.88, 0.97, 4.6], [10.38, 7.23, 5.72], [1.86, 6.25, 5.29], [7.13, 3.68, 1.79], [8.66, 5.13, 11.05], [8.32, 2.17, 10.71], [4.02, 6.41, 0.05], [2.52, 11.14, 4.63], [3.73, 0.88, 8.42], [10.71, 10.19, 6.58], [1.6, 3.4, 0.36], [6.3, 3.9, 10.18], [6.57, 0.76, 8.93], [6.56, 6.37, 1.13], [1.17, 7.6, 7.73], [6.08, 6.46, 9.16], [3.42, 7.92, 4.14], [4.0, 4.83, 4.71], [3.66, 2.6, 6.31], [6.25, 9.14, 5.65], [5.95, 8.55, 10.76], [4.73, 6.99, 6.52], [6.59, 5.62, 4.02], [3.31, 8.1, 9.28], [3.22, 9.19, 6.55], [8.64, 8.05, 0.36], [2.15, 3.13, 8.78]], "O": [[0.2, 5.4, 7.48], [5.87, 1.05, 0.5], [1.29, 6.9, 2.52], [6.68, 11.0, 3.75], [8.56, 9.0, 9.31], [7.74, 10.67, 11.14], [3.36, 1.59, 0.48], [8.28, 0.24, 5.73], [10.43, 3.14, 2.95], [1.62, 0.37, 10.69], [9.61, 9.6, 4.44], [5.88, 4.66, 7.47], [3.59, 5.54, 8.5]], "Si": [[3.11, 6.41, 9.81], [0.53, 6.42, 8.78], [9.82, 8.3, 10.26], [2.79, 0.0, 9.52], [10.05, 2.11, 10.27], [7.07, 0.91, 10.48], [7.57, 9.12, 10.67], [2.33, 8.79, 7.99], [1.29, 3.87, 9.93], [3.62, 6.47, 5.25], [5.02, 1.92, 5.42], [6.79, 4.86, 8.91], [0.37, 11.15, 7.83], [2.73, 2.11, 7.68], [6.71, 10.75, 5.32], [4.37, 0.34, 0.72], [4.93, 8.78, 6.66], [7.56, 3.73, 0.12], [2.62, 9.46, 4.98], [8.28, 6.51, 0.92], [4.7, 9.11, 9.7], [3.13, 0.76, 3.18], [1.57, 1.76, 0.71], [11.09, 11.05, 10.56], [9.82, 11.0, 5.31], [1.34, 1.1, 5.38], [3.1, 3.25, 4.83], [5.71, 4.44, 4.71], [0.64, 6.6, 6.42], [10.76, 8.83, 5.35], [0.42, 2.14, 3.42], [4.98, 5.97, 7.87], [5.64, 6.78, 10.89], [1.74, 7.36, 3.95], [7.17, 5.25, 2.47], [9.46, 5.08, 9.55], [5.3, 0.22, 8.0]]}}, "density": {"method": "The volume that VASP's r²SCAN+rVV10 gave after the learned potential's quench.", "known_error": "It was 4% from the measured density (root mean square) in 45 oxide glasses and dense films.", "g_per_cm3": 3.57}, "thermal_conductivity": {"method": "Calculated by the harmonic theory of Allen and Feldman, in r²SCAN+rVV10 without spin, by our plane-wave PAW DFT code. That relaxed the cell's atoms again at its volume, to 0.003 eV/Å, and found its force constants by perturbation theory, at 500 eV and Γ. They were interpolated to 4×4×4 wavevectors, with the long-ranged forces of the Born charges. A mode's diffusivity sums its couplings to the others by the heat flux, and we gave that sum's delta function a Gaussian's standard deviation of 1.6 meV, which is four spacings of the lower half of the modes. The modes have Bose–Einstein statistics, and the structure is frozen at every temperature. Anharmonicity, the long free paths of sound waves, any electrons' heat and a film's interfaces are left out.", "known_error": "It usually reads low, and it failed its check on films. For about 55 bulk oxide glasses at room temperature, it gave a median 0.8 of the measured value, and 0.65 to 1.1 for eight in ten. About a quarter of those were measured as diffusivities, which we multiplied by our own heat capacities. For 19 oxide and nitride films the median was 0.8 too, but that range was 0.5 to 1.6, and it predicted the changes between one laboratory's films no better than assuming none. In–Zn and In–Ga–Zn oxides read 0.45 to 0.75, and no oxide of Hf or Zr could be checked. Other temperatures are nearly unchecked, and the cold values can be much lower still, as Si₃N₄'s was at 100 K.", "at_300_k_w_per_m_k": 0.768, "along_x_y_and_z_at_300_k_w_per_m_k": [0.858, 0.798, 0.649], "by_temperature_w_per_m_k": {"100 K": 0.306, "150 K": 0.47, "200 K": 0.597, "250 K": 0.694, "300 K": 0.768, "400 K": 0.871, "500 K": 0.935, "600 K": 0.976}}, "dielectric_response": {"method": "Perturbation theory in r²SCAN+rVV10 by our DFT code, on a shifted 2×2×2 mesh, with the ions' part from the harmonic modes at Γ. One soft mode can dominate that part in a cell.", "known_error": "These weren't themselves checked against measurements. In 356 oxide cells both constants were a median 2% above those of a method in VASP, whose static constant erred by about 25% against measured oxides. That one was 1.6 to 1.8 times too high for five of nine films with much La or Zr, and only 0.4 to 0.6 of the four highest measured constants, those of Nb₂O₅, SrTa₂O₆, LaLuO₃ and a bismuth borate.", "electronic_dielectric_constant": 3.71, "static_dielectric_constant": 9.15, "mean_born_charges_e": {"Ba": 2.74, "N": -2.39, "O": -2.0, "Si": 3.08}}, "run_times": ["r²SCAN+rVV10 relaxation, perturbation theory with a field and Allen–Feldman sums in our DFT code (104 atoms): 431 s on 16 vCPUs (AMD EPYC)."]}